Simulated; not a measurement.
{"step": "Co(PF3)4* → Co(PF3)3* + PF3*", "face": "CoSi(100)", "about": "Part of a network of reactions for the thermal atomic layer deposition of CoSi on itself. The slab was cut from the crystal at rev-vdW-DF2's lattice (a = 4.419 Å), and is 7.5 Å thick, with its lowest 50% of atoms held and Co and Si outermost. In rev-vdW-DF2 it had the lowest surface energy, by only 1 to 3%, of 29 endings of 6 low-index faces that aren't polar, each in its smallest cell, at chemical potentials midway between those of the film's equilibria with its two neighbouring solids. In rev-vdW-DF2's tests of this slab with Cl, CO and an adatom, a finer k-mesh than the energies' moved an energy of adsorption by up to 0.008 eV (0.5%), a wider cell (where the site was the same) by 0.005 eV (0.3%), and more held layers by 0.01 eV (0.7%), where the percentages are of those energies' mean size. The clean slab has no moment in rev-vdW-DF2, but r²SCAN+rVV10 has a magnetic state that is 20 meV an atom lower, which isn't used.", "method": "Plane-wave PAW DFT in our DFT code. rev-vdW-DF2 made the structures and vibrations, from starts that learned potentials proposed, and r²SCAN+rVV10, optB88-vdW and RPBE are single points on those structures. optB88-vdW is close kin to rev-vdW-DF2, so their agreement shows little, and RPBE has no dispersion, so it binds large fragments too weakly. A star marks what is adsorbed. Each fragment is alone in its cell on a clean face, where a film that grows is crowded and rough. Energies are electronic, with no zero-point energy unless they say so. The slab is Co64Si64, with its lowest 64 atoms held, in a cell of 1.56 nm² by 27.5 Å, with a dipole correction. Its k-mesh is 2×2 shifted for structures and 2×2 shifted for energies, which are extrapolated from a Gaussian smearing of 0.2 eV. Each energy had a search for lower electronic states. rev-vdW-DF2's also tested for a magnet, and the other methods have spin only where it found one. Wavenumbers are with the slab held still, so by the reduced mass the stretch of a bond to one of its atoms is too low, by up to about half where that atom is much the lighter. Reactants and products are each at their lowest found, and apart, from runs that aren't among those timed here. Atoms count as bonded within 1.22 times the sum of their covalent radii plus 0.1 Å, and hollows of different stacking aren't told apart.", "search": "The learned potential PET-MAD began 36 scans and 80 guesses with the bonds half made, and refined the lowest, which it also tried at 24 other places. Another learned potential climbed from 32 copies of the lowest tops. DFT tried 2 of the lowest paths, and a lower one may exist. Moves between sites and conformers are taken to be faster than the step. One calculator jumped between all these structures, which is the likely cause of any warning on its trajectory's energy.", "known_errors": ["Against 15 barriers of small molecules on Ru, Rh, Ir and NiAl, derived from measurements (three are those of functionals that match molecular beams, one of them RPBE), the mean absolute error was 0.41 eV (46% of the mean size) in rev-vdW-DF2, 0.50 (55%) in r²SCAN+rVV10, 0.35 (39%) in optB88-vdW and 0.16 (18%) in RPBE. On average rev-vdW-DF2 put the 7 from the gas 0.56 eV (77%) too low, the 5 splittings on the surface 0.29 eV (31%) too low and the 3 recombinations 0.28 eV (22%) too high. In rev-vdW-DF2, 29 differences between them of over 0.2 eV (0.87 on average) were 58% off, and 86% had the right sign. So rev-vdW-DF2 missed our pass mark (0.2 eV and 25%, with differences under 50% off and 85% right in sign). RPBE met it. Trends between faces are barely tested. No measured case had a halogen, a precursor or a large ligand, or was on Mo or a silicide.", "In all 26 whole reactions that were checked against tabulated enthalpies (of metal halides, carbonyls and RuO₄), all four methods put the way from the gaseous precursor to the film too far uphill, by a mean 1.6 to 1.9 eV a molecule (47% to 57% of the mean size). Their spread doesn't show this error, and how it's shared among the steps is unknown.", "A random 162 steps were searched again on PET-MAD alone, about three times as hard and from another seed. In rev-vdW-DF2 its top was over 0.1 eV lower (about 14% of a typical barrier) in 24, and that much higher in 11. Only 10 of the lower ones were converged saddles that lead to the products, and those were at most 0.5 eV lower.", "As a test of the program alone, VASP made r²SCAN+rVV10 single points on the same structures for 1099 steps of smaller fragments without spin. Its barriers differed from our DFT code's by a mean 0.004 eV (0.6% of their mean size), and by at most 0.03."], "outcome": "On the lowest proposed path DFT couldn't converge this step's saddle, so the barrier is only an estimate, which may be too high or too low. The top is no stationary point: DFT relaxed it with its reacting coordinates held where PET-MAD's path was highest, and with springs on any other bond within the adsorbate that was about to part. ", "reaction_energy_eV": {"rev-vdW-DF2": -2.46, "r²SCAN+rVV10": -2.76, "optB88-vdW": -2.27, "RPBE": -1.92, "range": "0.84 eV, 36% of their mean size (0.49 eV without RPBE)", "signs": "agree"}, "in_rev-vdW-DF2": {"apart": {"Co(PF3)4*": "F to 1 Co (×2)", "Co(PF3)3*": "Co to 3 Co and 1 Si; P to 1 Co (×2)", "PF3*": "P to 1 Co"}, "at_the_top": {"bonds_to_the_slab_Å": {"F8–Co(s)": [2.23]}, "own_bonds_Å": {"Co1–P3": 2.09, "F2–P3": 1.59, "P3–F4": 1.63, "P3–F5": 1.59, "Co1–P7": 2.09, "F6–P7": 1.59, "P7–F8": 1.64, "P7–F9": 1.59, "Co1–P11": 2.1, "F10–P11": 1.57, "P11–F12": 1.57, "P11–F13": 1.57, "Co1–P15": 2.13, "F14–P15": 1.59, "P15–F16": 1.61, "P15–F17": 1.59}, "bader_charge_e": -0.55, "bader_charges_e": {"Co1": 0.01, "F2": -0.79, "P3": 2.23, "F4": -0.81, "F5": -0.81, "F6": -0.79, "P7": 2.17, "F8": -0.8, "F9": -0.81, "F10": -0.78, "P11": 2.45, "F12": -0.78, "F13": -0.78, "F14": -0.82, "P15": 2.19, "F16": -0.79, "F17": -0.82}, "work_function_eV": {"clean": 4.79, "with_it": 5.14}, "d_band_centre_of_the_bonded_atoms_when_clean_eV": -1.05, "largest_move_of_a_slab_atom_Å": 0.17, "wavenumbers_cm-1": "23 29 30 38 47 53 64 70 81 85 96 116 129 138 141 167 174 183 195 206 211 214 217 223 304 316 325 333 338 365 369 372 380 388 403 486 488 492 503 645 676 720 759 778 783 785 788 799 854 860 864", "structure_Å": "Co1 0.00 0.00 2.90; F2 -2.61 -0.94 4.34; P3 -2.03 -0.50 2.93; F4 -2.80 -1.70 2.16; F5 -3.12 0.61 2.64; F6 2.08 -1.82 4.33; P7 1.44 -1.52 2.91; F8 2.91 -1.51 2.19; F9 1.08 -3.03 2.59; F10 -0.23 -1.20 5.80; P11 0.05 0.12 4.99; F12 -0.97 1.05 5.74; F13 1.37 0.55 5.73; F14 1.87 2.62 2.28; P15 0.45 2.08 2.73; F16 0.62 2.66 4.22; F17 -0.48 3.31 2.33; Co(s) 2.88 -1.84 -0.01"}}, "notes": ["Whatever has over nine atoms other than H is in a wider cell than the rest. Each energy is taken against its own cell's clean slab."], "run_times": ["a search for a fragment's poses with the learned potential PET-MAD (145 atoms): 1,619 s on 16 vCPUs (AMD EPYC).", "a search for a step's saddles with the learned potential PET-MAD (145 atoms): 6,532 s on 16 vCPUs (AMD EPYC).", "rev-vdW-DF2 search for a saddle and its ends in our DFT code, with the learned potential PET-MAD choosing the steps, 2 runs (145 atoms): 11,831 to 14,208 s each on 16 vCPUs (Intel Xeon).", "rev-vdW-DF2 relaxation of a slab in our DFT code (128 atoms): 64 s on 16 vCPUs (AMD EPYC).", "rev-vdW-DF2 single point on a slab in our DFT code, with a search for lower electronic states, 3 runs (128 to 145 atoms): 39 to 2,458 s each on 16 vCPUs (AMD EPYC, Intel Xeon).", "r²SCAN+rVV10 single point on a slab in our DFT code, with a search for lower electronic states, 2 runs (128 to 145 atoms): 226 to 258 s each on 16 vCPUs (AMD EPYC).", "optB88-vdW single point on a slab in our DFT code, with a search for lower electronic states, 2 runs (128 to 145 atoms): 64 to 77 s each on 16 vCPUs (AMD EPYC).", "RPBE single point on a slab in our DFT code, with a search for lower electronic states, 2 runs (128 to 145 atoms): 42 to 145 s each on 16 vCPUs (AMD EPYC, Intel Xeon).", "searches for saddles and their ends with a learned potential, and not DFT (145 atoms): 39 s on one shared H100.", "rev-vdW-DF2 force constants of an adsorbate by finite differences in our DFT code, 3 runs (145 atoms): 891 to 2,393 s each on 16 vCPUs (AMD EPYC, Intel Xeon)."]}